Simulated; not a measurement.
{"formula": "CaLaSn", "space_group": "I4/mmm", "property": "optical response and colour of a metal", "method": {"name": "r²SCAN", "program": "dft", "known_error": "In our tests on 21 metals, its reflectance near 633 nm missed the measured one by 4 percentage points in the median, but by 19 to 28 in copper, TiN and AuAl₂, and in an earlier test by 38 in VN."}, "notes": ["The spectrum is that of independent particles, without local fields or spin–orbit coupling. The free electrons' damping isn't calculated, but taken as 0.1 eV. The transitions between bands are smeared by 0.1 eV, and their lifetimes, which would smooth peaks and dips, are left out.", "A reflectance is a flat surface's at normal incidence, and the colour is that of its mirror reflection in daylight. They and ε are means over polarisations. The film is free-standing and has that mean ε, and the sunlight is AM1.5G. The sphere is far smaller than the wavelength, and a value for a range is a mean over photon energy. The dip is the lowest clear local minimum from 390 to 750 nm, and its place is only rough.", "r²SCAN misplaces the f levels of La, so the transitions from or to them are unreliable."], "caution": "Some of these results are doubtful; see the notes after them.", "structure": {"cell": {"a": 4.79, "c": 17.477}, "sites": [["Ca", "4c", 0, 0.5, 0], ["La", "4e", 0, 0, 0.1743], ["Sn", "4e", 0, 0, 0.3637]], "relaxed_in": "r²SCAN", "starting_structure": "a guess, made by putting other elements into another crystal's structure, and relaxing or resizing it with learned potentials"}, "values": {"unscreened_plasma_energy_of_free_electrons_eV": null, "polarisation_of_plasmon_and_onset": "none, as they are those of the mean ε", "lowest_plasmon_eV": null, "interband_onset_eV": null, "reflectance_percent": {"450 nm": 48, "550 nm": 47, "633 nm": 48, "650 nm": 48}, "permittivity_at_633_nm": {"ε1": 4.5, "ε2": 17}, "dip_in_reflectance": {"wavelength_nm": 520, "reflectance_percent": 44}, "interband_ε2": {"0.5 eV": 18, "0.75 eV": 14, "1 eV": 12, "1.25 eV": 22, "1.5 eV": 21, "2 eV": 17, "3 eV": 9.1, "5 eV": 6.1}, "colour_CIELAB": {"L*": 74, "a*": 2, "b*": -1, "C*": 2}, "sunlight_absorbed_by_an_opaque_piece_percent": 53, "daylight_through_a_10_nm_film_percent": 30, "width_of_hyperbolic_range_eV": 0.0, "absorption_of_a_small_sphere_in_water_um2_per_um3": {"400 to 700 nm": 18, "700 to 1350 nm": 4.5}, "mean_interband_ε2_from_800_to_2500_nm": 17}, "ground_state": {"method": "r²SCAN", "program": "dft", "energy_above_hull_meV_per_atom": 0, "magnetic_order": "none"}, "notes_on_the_results": {"notes": ["In this method it is a semimetal, whose few free carriers depend on how the Fermi level is smeared. Their plasma energy comes out about 1.0 eV (1.0 across c and 0.8 along c), which is too rough to count as a value, and the plasmon gets none either.", "Up to 8 eV, the mean ε₂ of the transitions between bands has local peaks of 23 at 1.4 eV, 9.3 at 4.1 eV and 8.6 at 5.2 eV. It is already over 1 at 0.3 eV, the lowest energy that is looked at, so no onset is given.", "At 633 nm, depending on the polarisation, it reflects 46% across c and 52% along c, a contrast of 6 points.", "Between 0.5 and 5 eV, a small sphere of it in water absorbs with its most prominent peak at 4.88 eV, where its cross-section for each volume is 65 μm² per μm³ and ε is −1.1 + 6.3i for the polarisation that absorbs most. The sphere's plasmon needs ε₁ near −3.5 and a small ε₂.", "From 4.11 eV to 4.99 eV, ε₁ is negative for one polarisation and positive for another, and that is the widest of several such stretches. But to count as hyperbolic it has to be larger in size than ε₂ in both, and no such range is 0.05 eV wide. Within that stretch it comes nearest at 4.44 eV, where ε is −2.2 + 7.7i across c and 1.8 + 5.3i along c."]}, "run_times": {"this_property": ["r²SCAN single point with independent-particle optics (6 atoms, 392 k-points, 196-point k-mesh for the optics, 124 bands, k·p interpolation between the k-points): 62 s on 4 vCPUs (AMD EPYC)."]}}